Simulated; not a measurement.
{"formula": "Na2Eu(CO3)F3", "space_group": "Pbca", "property": "refractive index and optical absorption", "method": {"name": "r²SCAN by independent particles, moved to HSE06's gap, without excitons, local fields, phonons or spin–orbit coupling", "program": "dft", "known_error": "We have no test on magnets, and in our tests on 54 other crystals with direct gaps over 1.2 eV, it missed the refractive index measured below the gap by 3% on average."}, "notes": ["Spin–orbit coupling, which is left out, splits a partly filled f shell, and may change the gap and this spectrum markedly.", "The onsets share the error of HSE06's gap. We have no test on trivalent europium, whose empty 4f level may set the gap, and in our tests on three chalcogenides of divalent europium, whose gaps start from 4f levels, HSE06 was 1 to 1.5 eV narrower than the measured gap.", "The remaining notes are on the crystal's structure and ground state.", "r²SCAN puts Eu's filled 4f levels too high, which narrows the gap of a compound of divalent Eu or closes it, and its volume can be 5% too small. It also binds trivalent Eu too weakly, by about 0.6 eV for each Eu atom beyond its usual error, in our test against measurement.", "Beside the open 4f shell of trivalent Ce, Eu or Yb, the gap in r²SCAN usually opens at the 4f levels, and was 4 to 8 times too narrow in our tests on five oxides.", "r²SCAN can choose the wrong magnetic order, or give one to a crystal that really has none."], "caution": "Some of these results are doubtful; see the notes after them.", "structure": {"cell": {"a": 6.59, "b": 10.745, "c": 14.116}, "sites": [["Na", "8c", 0.0562, 0.0091, 0.1047], ["Na", "8c", 0.2475, 0.7187, 0.7556], ["Eu", "8c", -0.0036, 0.1851, 0.4837], ["C", "8c", -0.0013, 0.0175, 0.3218], ["O", "8c", 0.0104, 0.5612, 0.7557], ["O", "8c", 0.0431, 0.1332, 0.3115], ["O", "8c", 0.0646, 0.0145, 0.5939], ["F", "8c", 0.1553, 0.6214, 0.4812], ["F", "8c", 0.1891, 0.2164, 0.1036], ["F", "8c", 0.2028, 0.1609, 0.9172]], "relaxed_in": "r²SCAN", "starting_structure": "a measured one from the Crystallography Open Database"}, "values": {"refractive_index_at_long_wavelengths": 1.58, "electronic_permittivity": 2.49, "refractive_index_at_589_nm": 1.63, "refractive_index_at_589_nm_by_polarisation": {"along a": 1.49, "along b": 1.67, "along c": 1.71}, "birefringence_at_long_wavelengths": 0.156, "birefringence_at_589_nm": 0.219, "abbe_number": 9.6, "onset_of_direct_absorption_at_1_per_μm_eV": 3.08, "onset_above_band_gap_eV": 0.0, "onset_of_direct_absorption_at_10_per_μm_eV": 3.08, "direct_absorption_at_589_nm_per_μm": 0, "efficiency_of_an_ideal_solar_cell_0.5_μm_thick_by_direct_absorption_percent": 2.8}, "ground_state": {"method": "r²SCAN", "program": "dft", "energy_above_hull_meV_per_atom": 0, "magnetic_order": "ferromagnetic", "kind_of_order_is_decided_in_this_method": false}, "notes_on_the_results": {"notes": ["Every transition is moved up by 2.45 eV, which makes the least direct gap 3.08 eV, as in HSE06. That is also its band gap.", "The transition across r²SCAN's least direct gap, at Γ, is weak: its Kane energy 2|p|²/m is 0.01 eV, as a mean over polarisations (0.00 along a, 0.02 along b and 0.02 along c). Several states lie at each end, and the Kane energy is summed over those at one end. No transition at that point up to 3.0 eV higher has a mean Kane energy of 1 eV. But absorption is strong just above that gap, so the transition across the least direct gap doesn't describe the edge.", "The polarisations' onsets lie close together: their spread, from where one reaches 1 per μm to where all do, is 0.01 eV.", "Up to 10 eV, the mean ε₂, smoothed by 0.1 eV, has a peak of 1.2 at 3.7 eV.", "Sunlight (AM1.5G) offers 1.4 mA/cm² above the band gap of 3.08 eV, of which a film 500 nm thick on a mirror, with no reflection at its front, absorbs 1.1. With only the radiative loss of a perfect absorber with that gap, a film's efficiency would be 2.8%. That is as uncertain as the absorption near the edge.", "The shift exceeds the gap that it corrects, so the strength of the absorption near the edge is uncertain. Where that absorption is strong, the index is uncertain too, even at long wavelengths. In a magnet one shift for all transitions is crude, and those within an ion's own shell, which colour many such crystals, are missing. Local fields, which are strong in a molecule or a molecular ion, would lower the index most along its bonds, and can halve the birefringence, though they hardly changed a carbonate's. r²SCAN misplaces the f levels of Eu, so the transitions from or to them are unreliable.", "The remaining notes are on the crystal's structure and ground state.", "Its Eu has a moment of about 6 μB, which marks it as trivalent, or nearly so. The real trivalent ion has no moment in its ground state, since its orbital moment, which is left out here, cancels its spin. r²SCAN also puts its one empty majority-spin 4f level at or just above the Fermi level, which closes any real gap or makes it far too narrow.", "The magnetic order is undecided, since the lowest states are too close to rank with confidence."]}, "run_times": {"this_property": ["HSE06 single point with band energies (80 atoms, 4 k-points, bands at 7 k-points, spin-polarised): 6.7 min on 32 vCPUs (Intel Xeon).", "r²SCAN single point with independent-particle optics (80 atoms, 54 k-points, 653 bands, k·p interpolation between the k-points, spin-polarised): 11 min on 16 vCPUs (Intel Xeon).", "r²SCAN single point with independent-particle optics (80 atoms, 54 k-points, 1 k-point for the optics, 195 empty bands, spin-polarised): 8.0 min on 16 vCPUs (AMD EPYC).", "Together these used 8.5 vCPU-hours."]}}